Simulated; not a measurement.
{"formula": "CuAlP2S6", "space_group": "R3", "property": "band gap under pressure", "method": {"name": "r²SCAN+rVV10, from cells of slightly less and more volume with the shape and atoms relaxed, at 0 K", "program": "dft", "known_error": "In our tests of r²SCAN on nine mostly stiff crystals without moments, the gap's dE/d ln V was on average 1.0 eV from the measured one and its dE/dP 7 meV per GPa, though a soft crystal's error per GPa can be many times that."}, "notes": ["Its molecules, chains or layers are only weakly bound to one another, so the modulus, and any slope per GPa, is rough.", "The remaining notes are on the crystal's structure and ground state.", "r²SCAN+rVV10 puts Cu's and Ag's filled d levels too high, so such a compound's gap is typically 0.6 to 1.1 eV too narrow, and can close."], "values": {"gap_slope_with_pressure_meV_per_GPa": 60.1, "gap_slope_with_log_volume_eV": -1.67, "least_direct_gap_slope_with_log_volume_eV": -1.49, "hydrostatic_bulk_modulus_GPa": 27.8}, "structure": {"cell": {"a": 5.952, "c": 19.341}, "sites": [["Cu", "3a", 0, 0, 0], ["Al", "3a", 0, 0, 0.4106], ["P", "3a", 0, 0, 0.6802], ["P", "3a", 0, 0, 0.793], ["S", "9b", 0.0055, 0.3501, 0.1514], ["S", "9b", 0.0191, 0.6426, 0.9856]], "relaxed_in": "r²SCAN+rVV10", "starting_structure": "a calculated one, made by putting other elements into a structure from the Materials Project or the Crystallography Open Database and relaxing it with the learned potential PET-OMat"}, "ground_state": {"method": "r²SCAN+rVV10", "program": "dft", "energy_above_hull_meV_per_atom": 3, "band_gap_eV": 2.51, "magnetic_order": "none"}, "notes_on_the_results": {"notes": ["With 2% less and more volume (steps of 0.02 in ln V), and the shape and atoms relaxed, the pressure changes by +0.61 and −0.50 GPa, which is a bulk modulus of 27.8 GPa. Each 1% of volume changes a by 0.13% and c by 0.74%.", "The r²SCAN+rVV10 gap changes by +34 meV when squeezed and by −33 meV when stretched, so dE/d ln V is −1.67 eV and dE/dP is 60.1 meV per GPa.", "The least direct gap changes by +30 meV when squeezed and by −30 meV when stretched, so its dE/d ln V is −1.49 eV and its dE/dP is 53.8 meV per GPa."]}, "run_times": {"this_property": ["r²SCAN+rVV10 relaxation in a fixed cell, 5 runs (10 atoms, 200 k-points): from 11 s (2 steps) to 20 s (6 steps) on 16 vCPUs (AMD EPYC), summing to 72 s.", "r²SCAN+rVV10 single point with band energies, 3 runs (10 atoms, 4×4×4 k-mesh, bands at 36 k-points): 7 to 17 s each on 4 vCPUs, summing to 40 s.", "Together these used 22 vCPU-minutes."]}}